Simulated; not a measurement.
{"formula": "Rb3PbF7", "space_group": "Cm", "property": "band gap", "method": {"name": "HSE06, without phonons or spin–orbit coupling, but for the values that name the coupling", "program": "dft"}, "notes": ["The change that spin–orbit coupling makes to the gap is from HSE06 made self-consistent with it.", "Coordinates of k are in the reciprocal axes of the conventional cell."], "values": {"band_gap_eV": 4.95, "gap_type": "indirect", "valence_top_at": "zone-boundary point k = (0, 1, 0)", "conduction_bottom_at": "Γ", "least_direct_gap_eV": 5.07, "least_direct_gap_at": "Γ", "band_gap_with_spin_orbit_eV": 4.98, "least_direct_gap_with_spin_orbit_eV": 5.1}, "structure": {"cell": {"a": 9.235, "b": 8.693, "c": 6.968, "beta": 128.7}, "sites": [["Rb", "2a", 0, 0, 0], ["Rb", "4b", 0.0085, 0.2655, 0.5662], ["Pb", "2a", 0.5482, 0, 0.1146], ["F", "2a", 0.3752, 0, 0.2162], ["F", "2a", 0.7024, 0, 0.9857], ["F", "2a", 0.8165, 0, 0.4863], ["F", "4b", 0.1134, 0.27, 0.2582], ["F", "4b", 0.3647, 0.1511, 0.8127]], "relaxed_in": "r²SCAN", "starting_structure": "a calculated one from the Alexandria database"}, "ground_state": {"method": "r²SCAN", "program": "dft", "energy_above_hull_meV_per_atom": 15, "band_gap_eV": 3.53, "band_gap_with_spin_orbit_eV": 3.56, "magnetic_order": "none"}, "notes_on_the_results": {"on_the_method": {"known_error": "In our tests on ten ionic halides to which it gave 4 to 6 eV, HSE06 was 1.1 to 2.6 eV narrower than the measured band gap."}}, "run_times": {"this_property": ["HSE06 single point with band energies (11 atoms, 3×3×3 k-mesh, bands at 5 k-points): 16 s on 16 vCPUs (Intel Xeon).", "HSE06 single point (11 atoms, 16 k-points): 11 s on 16 vCPUs (Intel Xeon).", "HSE06+SOC single point (11 atoms, 16 k-points): 84 s on 16 vCPUs (Intel Xeon).", "Together these used 30 vCPU-minutes."]}}